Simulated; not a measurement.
{"formula": "Zn2PaNpO8", "space_group": "C2/m", "property": "effective masses", "method": {"name": "r²SCAN without spin–orbit coupling or phonons, as the bare bands' conductivity masses, averaged over each edge's carriers at 300 K", "program": "The DFT code and BoltzTraP2 26.3.1"}, "notes": ["A carrier's mass is the harmonic mean over directions.", "The distance to the next band is the least at one k-point, among the states within 0.1 eV of the edge.", "A density-of-states mass gives the effective density of states at 300 K, and can lie under the conductivity mass where a band isn't parabolic.", "Values are capped at 50 mₑ. A heavier mass is only rough, and the interpolation's noise can make it far too light.", "In reality an actinide's 5f bands are much changed by spin–orbit coupling and by correlation, which are left out, so the figures for any edge that is made of them are only a rough guide.", "Coordinates of k are in the reciprocal axes of the conventional cell.", "The remaining notes are on the crystal's structure and ground state.", "Few compounds of Pa have been made, so a missing competing phase is likelier than usual.", "Where empty 5f levels set the gap, that in r²SCAN can be far narrower than a hybrid functional's, and we haven't tested it against measurement.", "With spin–orbit coupling a gap in r²SCAN is usually too narrow, so it needn't be nearer the real one than the gap without."], "caution": "Some of these results are doubtful; see the notes after them.", "structure": {"cell": {"a": 6.779, "b": 6.386, "c": 7.15, "beta": 92.11}, "sites": [["Zn", "4i", 0.4833, 0, 0.7799], ["Pa", "2a", 0, 0, 0], ["Np", "2c", 0, 0, 0.5], ["O", "4i", 0.2712, 0, 0.5155], ["O", "4i", 0.3016, 0, 0.0025], ["O", "8j", 0.0024, 0.2007, 0.263]], "relaxed_in": "r²SCAN", "starting_structure": "a calculated one from the Alexandria database"}, "values": {"electron_mass_mₑ": "over 50", "electron_masses_by_direction_mₑ": {"along b": 37, "along a": "over 50", "normal to the ab plane": "over 50"}, "electron_density_of_states_mass_mₑ": 28, "effective_density_of_conduction_states_at_300_K_per_cm3": 3.7e+21, "conduction_bottom_at": "zone-boundary point k = (1, 0, 0)", "distance_to_the_next_conduction_band_eV": 0.41, "hole_mass_mₑ": 2.0, "hole_masses_by_direction_mₑ": {"along a": 0.76, "normal to the ab plane": 6.8, "along b": 22}, "hole_density_of_states_mass_mₑ": 5.9, "effective_density_of_valence_states_at_300_K_per_cm3": 3.6e+20, "valence_top_at": "near k = (0, 0.61, 0)", "distance_to_the_next_valence_band_eV": 0.16}, "ground_state": {"method": "r²SCAN", "program": "dft", "energy_above_hull_meV_per_atom": 62, "magnetic_order": "none"}, "notes_on_the_results": {"notes": ["Electrons, whose edge lies at the zone-boundary point k = (1, 0, 0): 36.6 mₑ along b, 64 along a and 2200 normal to the ab plane, with a harmonic mean of 69. Their density-of-states mass, with all bands and valleys, is 27.8 mₑ. At the edge's own wavevector, the next band lies 0.56 eV higher. Among the states within 0.1 eV of the edge, that vertical distance falls to about 0.41 eV.", "The gap of these bands, 0.95 eV, is well under HSE06's with spin–orbit coupling, 2.19, so their edges may be other states than the real ones, or have other shapes."], "on_the_method": {"known_error": "We have no test on bands as narrow as its electrons', whose masses depend strongly on the functional, and whose real carriers often hop as small polarons."}}, "run_times": {"this_property": ["r²SCAN single point with band energies, 5 runs (12 atoms, 147 k-points): from 12 s (bands at 259 k-points) to 27 s (bands at 95 k-points) on 16 vCPUs, summing to 1.7 min.", "r²SCAN single point with band energies (12 atoms, 147 k-points, bands at 1 k-point): 24 s on 4 vCPUs (Intel Xeon).", "BoltzTraP2, band interpolation and Boltzmann transport (12 atoms, 4 bands, 617 irreducible k-points): 13 s on 4 vCPUs (AMD EPYC).", "Together these used 30 vCPU-minutes."]}}